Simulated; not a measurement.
{"formula": "Lu2GeI2", "space_group": "R-3m", "property": "Bader charges", "method": {"name": "r²SCAN+rVV10, with Bader's analysis of the density", "program": "our DFT code", "known_error": "In our tests on over 100 crystals, our DFT code's and VASP's mean charges of an element differed by 0.01 e in the median, and by about 0.3 e at most, in perchlorates, where our DFT code's match a calculation with all the electrons."}, "notes": ["A Bader charge is not an oxidation state: in a salt it's usually smaller, and in an alloy it also counts how the atoms share the space.", "Our own script averages the atoms' charges, and gives any maximum of the density on a bond between two like atoms of a non-metal or metalloid to those atoms.", "The values leave out spin–orbit coupling.", "The remaining notes are on the crystal's structure and ground state.", "With spin–orbit coupling a gap in r²SCAN+rVV10 is usually too narrow, so it needn't be nearer the real one than the gap without."], "caution": "The crystal's structure or ground state is in some doubt; see the notes after the results.", "values": {"mean_charges_e": {"Lu": 1.74, "Ge": -2.09, "I": -0.7}, "mean_basin_volumes_Å3": {"Lu": 15.7, "Ge": 32.8, "I": 44.5}}, "structure": {"cell": {"a": 4.124, "c": 31.185}, "sites": [["Lu", "6c", 0, 0, 0.3812], ["Ge", "3a", 0, 0, 0], ["I", "6c", 0, 0, 0.2223]], "relaxed_in": "r²SCAN+rVV10", "starting_structure": "a calculated one, made by putting other elements into a structure from the Materials Project or the Crystallography Open Database and relaxing it with the learned potential PET-OMat"}, "ground_state": {"method": "r²SCAN+rVV10", "program": "our DFT code", "energy_above_hull_meV_per_atom": 0, "magnetic_order": "none"}, "notes_on_the_results": {"notes": ["The remaining notes are on the crystal's structure and ground state.", "In r²SCAN+rVV10, a gap as narrow as this crystal's is often half the real one, or less."]}, "run_times": {"this_property": ["Our DFT code, r²SCAN+rVV10 single point with Bader charges (5 atoms, 338 k-points): 16 s on 4 vCPUs (Intel Xeon)."]}}